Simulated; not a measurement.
{"formula": "KI", "space_group": "Fm-3m", "property": "the electronic and static permittivities, Born charges and optical vibrations at Γ", "method": {"name": "the dielectric response, starting from the crystal as relaxed in PBE", "program": "our DFT code", "run_in": "PBE", "as_run": ["Our DFT code calculated the response to a field and the vibrations at Γ by perturbation theory in PBE, for the relaxed crystal."], "by_quantity": ["birefringence: PBE, of the electrons alone, at long wavelengths; in size", "refractive index: PBE, of the electrons alone, at long wavelengths"], "in_general": "Perturbation theory gives the electronic permittivity and, except in most magnets, the Born charges. Where it can't take the ground state's functional, another stands in. Harmonic vibrations give the ions' part. Against measurements, r²SCAN's electronic permittivity was typically 5% off (HSE06's 2%), at worst 31% high or 66% low, and the top frequency 3%. Across 120 crystals, r²SCAN's static permittivity was typically 4% off below 20, and 21% above. Our DFT code gives the electrons' response and force constants. A repeat uses VASP. Our own scripts take slopes where runs give only forces or Berry phases, impose symmetry and sum rules, find the modes, and apply Gonze and Lee's formulas."}, "notes": ["Our DFT code calculated the response to a field and the vibrations at Γ by perturbation theory in PBE, for the relaxed crystal."], "structure": {"cell": {"a": 7.182}, "sites": [["K", "4a", 0, 0, 0], ["I", "4b", 0.5, 0.5, 0.5]], "relaxed_in": "PBE", "starting_structure": "a measured one from the Crystallography Open Database"}, "values": {"electronic_permittivity": 2.8, "static_permittivity": 5.9, "refractive_index": 1.673, "birefringence": 0, "lowest_optical_vibration_at_Γ_in_cm⁻¹": 88, "highest_vibration_at_Γ_without_the_longitudinal_shift_in_cm⁻¹": 88, "highest_vibration_at_Γ_with_the_longitudinal_shift_in_cm⁻¹": 127}, "notes_on_the_results": {"notes": ["Electronic permittivity ε∞, with the ions held: 2.80. Well below the gap and above the vibrations, the mean gives a refractive index of 1.673.", "Born charges in e, as means over directions: K +1.16, I −1.16.", "Static permittivity, with the ions free and the cell held: 5.88. The ions' part comes from the vibration at 88 cm⁻¹, whose kinetic energy is 76% K and 24% I.", "Optical vibrations at Γ, without the longitudinal shift, in cm⁻¹: 88* (×3). Those marked * are infrared-active. With the field that a long polar wave brings, the highest frequency in any direction is 127 cm⁻¹."]}, "run_times": {"this_calculation": ["Our DFT code, PBE DFPT Γ-point phonons, permittivity and Born charges with their ground state (2 atoms, 5×5×5 k-mesh, 6×6×6 k-mesh for the field's response in a reduced basis): 26 s on 4 vCPUs (Intel Xeon)."]}}